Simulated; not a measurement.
{"formula": "CuIn3As2Se2", "space_group": "P-4m2", "property": "relaxed structure and formation energy", "method": {"name": "r²SCAN+rVV10", "program": "dft", "known_error": "On compounds with a large volume per atom in our tests, it missed measured formation enthalpies by 0.06 eV per atom and volumes by 1.7% on average. Its competing phases and elements may have used any of our builds. Put on one zero, their energies agreed within 0.13 meV per atom in nine of ten, but about one magnetic run in fifty ended in another state."}, "notes": ["A learned potential took the relaxation's first steps, and DFT finished it. No distortion of lower symmetry was looked for, except any that an order of spins or orbitals brings, so the crystal may be unstable against one.", "The hull is built from a list of measured and predicted phases of these elements, in the same method. Most of those were relaxed by a learned potential and then loosely by DFT, which in a few left the potential's cell as it was.", "In our tests the cohesive energies of 22 transition metals missed by 0.4 eV per atom on average, and a compound carries its elements' errors in proportion.", "A label such as In1 counts that element's sites, in the structure's order.", "The formation energy is relative to fcc Cu, fcc In, grey As and trigonal Se.", "Our list of phases has no other structure of this formula, so none was compared.", "The relaxed crystal is itself among the listed phases, one from the Materials Project.", "r²SCAN+rVV10 puts Cu's and Ag's filled d levels too high, so such a compound's gap is typically 0.6 to 1.1 eV too narrow, and can close."], "caution": "Some of these results are doubtful; see the notes after them.", "structure": {"cell": {"a": 4.224, "c": 11.731}, "sites": [["Cu", "1a", 0, 0, 0], ["In", "1d", 0, 0, 0.5], ["In", "2f", 0.5, 0.5, 0.2365], ["As", "2g", 0, 0.5, 0.3678], ["Se", "2g", 0, 0.5, 0.8974]], "relaxed_in": "r²SCAN+rVV10", "before_relaxation": {"source": "a calculated one from the Materials Project", "space_group": "P-4m2", "cell": {"a": 4.281, "c": 11.894}, "sites": [["Cu", "1a", 0, 0, 0], ["In", "1d", 0, 0, 0.5], ["In", "2f", 0.5, 0.5, 0.2385], ["As", "2g", 0, 0.5, 0.37], ["Se", "2g", 0, 0.5, 0.8966]]}}, "values": {"formation_energy_eV_per_atom": -0.44, "energy_above_hull_meV_per_atom": 8, "cohesive_energy_eV_per_atom": 3.39, "band_gap_eV": 0.0, "states_at_fermi_level_per_eV_per_atom": 0.004, "unenhanced_sommerfeld_coefficient_mJ_per_K2_per_mol_of_atoms": 0.009, "density_g_per_cm3": 5.68, "volume_Å3_per_atom": 26.16, "magnetic_order": "none", "dimensions_of_bonding": 3, "is_polar": false, "nearest_neighbours_Å": {"Cu–Se": 2.43, "In–As": 2.61}, "neighbours": {"Cu": "4 Se at 2.43 Å [CuSe₄ tetrahedron, angles 104 to 121°]", "In1": "4 As at 2.62 Å [InAs₄ tetrahedron]", "In2": "2 As at 2.61 Å and 2 Se at 2.63 Å [InAs₂Se₂ tetrahedron]", "As": "4 In (2 at 2.61 and 2 at 2.62 Å)", "Se": "2 Cu at 2.43 Å and 2 In at 2.63 Å"}, "lowest_mixture_of_other_formulas": [{"formula": "InAs", "space_group": "F-43m", "share_of_atoms": 0.5, "formation_energy_eV_per_atom": -0.36, "structure_is_from": "the Materials Project"}, {"formula": "CuInSe2", "space_group": "I-42d", "share_of_atoms": 0.5, "formation_energy_eV_per_atom": -0.537, "structure_is_from": "the Materials Project"}], "energy_above_that_mixture_meV_per_atom": 8}, "notes_on_the_results": {"notes": ["The states at the Fermi level are averaged over about 0.1 eV. The mesh of k-points doesn't resolve so few, so they and the Sommerfeld coefficient are only rough.", "Through its 4 Se, Cu shares corners with 4 Cu (Cu–Se–Cu 121°) and 8 In. Through its 4 As, In1 shares corners with 12 In (In–As–In 107 to 110°). Through its 2 As and 2 Se, In2 shares corners with 4 Cu and 8 In (In–As/Se–In 107 to 110°).", "No moments survive from a start with parallel spins.", "Any gap is under 0.05 eV, as the valence and conduction bands touch or nearly do."]}, "run_times": {"relaxation_and_ground_state": ["The learned potential PET-MAD, first guess at the structure, which DFT may not use (8 atoms): 10 s on 4 vCPUs (Intel Xeon).", "r²SCAN+rVV10 single point, 4 runs (8 atoms): from 13 s (144 k-points, light settings) to 29 s (432 k-points) on 4 vCPUs (AMD EPYC), summing to 80 s.", "r²SCAN+rVV10 relaxation (8 atoms, 196 k-points, 6 steps): 15 s on 16 vCPUs (AMD EPYC).", "r²SCAN+rVV10 single point with band energies, 2 runs (8 atoms, 256 k-points): 13 s (bands at 121 k-points) and 21 s (bands at 333 k-points) on 16 vCPUs (AMD EPYC).", "r²SCAN+rVV10 single point with band energies, 2 runs (8 atoms, 256 k-points): 19 s (bands at 14 k-points) and 22 s (bands at 11 k-points) on 4 vCPUs (AMD EPYC).", "Together these used 22 vCPU-minutes."]}}